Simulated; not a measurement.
{"formula": "Fe2RhSi", "space_group": "F-43m", "property": "plasma frequency and Fermi velocity", "method": {"name": "r²SCAN", "program": "The DFT code and BoltzTraP2 26.3.1", "known_error": "In our tests on 28 metals, its plasma frequencies missed the measured ones by 13% in the median and were mostly too high, most of all in the magnets Fe and FeSn, at 1.7 and 2.6 times the measured."}, "notes": ["BoltzTraP2 interpolated the bands from 145 irreducible k-points. The sums over the Fermi surface are at 300 K, without spin–orbit coupling. The plasma frequency is Drude's, unscreened. All electrons are taken to have one mean free path λ, which isn't calculated. Correlations that make electrons heavier are left out.", "These are the figures of the magnetic order that is given, and can change much with that order.", "The remaining notes are on the crystal's structure and ground state.", "r²SCAN puts the magnetic metals Cr, Fe and Co too low in energy beside many of their compounds, so one that has been made can seem unstable, most of all where that element is among its competing phases.", "r²SCAN can give a metal moments that are too large, or that the real one lacks, and can choose the wrong order."], "structure": {"cell": {"a": 5.769}, "sites": [["Fe", "4a", 0, 0, 0], ["Fe", "4c", 0.25, 0.25, 0.25], ["Rh", "4b", 0.5, 0.5, 0.5], ["Si", "4d", 0.75, 0.75, 0.75]], "relaxed_in": "r²SCAN", "starting_structure": "a calculated one from the Open Quantum Materials Database"}, "values": {"plasma_frequency_eV": 4.87, "rms_fermi_velocity_1e5_m_per_s": 5.46, "resistivity_times_mean_free_path_1e-16_ohm_m2": 13.2, "spin_polarisation_of_current_percent": 92}, "ground_state": {"method": "r²SCAN", "program": "dft", "energy_above_hull_meV_per_atom": 59, "magnetic_order": "ferromagnetic"}, "notes_on_the_results": {"notes": ["The mean plasma frequency is 4.78 eV for the majority spin and 0.95 eV for the minority spin, which add in squares. In these sums the two spins have 0.25 and 0.12 states per eV and atom, with root-mean-square velocities of 6.46 and 1.89 × 10⁵ m/s. With one relaxation time, the current's spin polarisation is 92%, in favour of the majority spin.", "The remaining notes are on the crystal's structure and ground state.", "The crystal lies 59 meV per atom above another structure of this formula, one from our own calculations in space group P4/nmm."]}, "run_times": {"this_property": ["r²SCAN single point with band energies, 3 runs (4 atoms, 16×16×16 k-mesh, spin-polarised): from 14 s (bands at 72 k-points) to 25 s (bands at 320 k-points) on 4 vCPUs (AMD EPYC), summing to 53 s.", "BoltzTraP2, band interpolation and Boltzmann transport, 2 runs (4 atoms, 8 bands): 18 s (145 irreducible k-points) and 21 s (72 irreducible k-points) on 4 vCPUs (Intel Xeon).", "Together these used 6.1 vCPU-minutes."]}}